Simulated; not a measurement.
{"formula": "AgNO2", "space_group": "Imm2", "property": "second-order optical susceptibility", "method": {"name": "r²SCAN perturbation theory to third order, for the electrons at low frequency with the ions held, on the structure from r²SCAN+rVV10", "program": "The DFT code, with our own scripts for the figures over directions", "known_error": "In our tests on CdTe, ZnGeP₂, GaAs and ZnO, whose gaps in r²SCAN are under 1.5 eV, the largest entries were 1.2, 1.2, 1.35 and 3.2 times those measured with infrared light (ZnO's by Zu et al., arXiv:2304.14532), and a smaller entry was far rougher."}, "notes": ["The response has local fields but no excitons, and keeps r²SCAN's own gap, which is about 1.5 eV on its k-mesh, though a mesh can miss the band edges.", "d is half of χ⁽²⁾, in Voigt's notation with x, y and z along a, b and c. Symmetry, and Kleinman's at low frequency, gives the entries that aren't listed, and all change sign in the inverted crystal.", "A powder's d is Kurtz and Perry's root mean square over orientations, which ignores phase matching. The largest d is a size, without its sign.", "The remaining notes are on the crystal's structure and ground state.", "r²SCAN+rVV10 puts Cu's and Ag's filled d levels too high, so such a compound's gap is typically 0.8 to 1.5 eV too narrow, and can close."], "caution": "Some of these results are doubtful; see the notes after them.", "values": {"powder_d_pm_per_V": 12.8, "largest_d_with_pump_and_harmonic_polarised_alike_pm_per_V": 21.7, "light_polarised_for_that_d": "at θ = 58° from z and φ = 90° from x", "d_pm_per_V": {"d32": 20.2, "d33": -9.89, "d31": 0.14}, "refractive_indices_for_light_polarised": {"along a": 1.762, "along b": 2.274, "along c": 2.046}, "miller_ratio_pm_per_V": 0.41}, "structure": {"cell": {"a": 3.159, "b": 6.336, "c": 5.115}, "sites": [["Ag", "2a", 0, 0, 0], ["N", "2a", 0, 0, 0.4414], ["O", "4d", 0, 0.1662, 0.5738]], "relaxed_in": "r²SCAN+rVV10", "starting_structure": "a measured one from the Crystallography Open Database"}, "ground_state": {"method": "r²SCAN+rVV10", "program": "dft", "energy_above_hull_meV_per_atom": 103, "magnetic_order": "none"}, "notes_on_the_results": {"notes": ["Miller's ratio is the powder's d over the cube of the mean linear susceptibility. The run bounds its own numerical error at 0.01 pm/V in an entry of d.", "A polar vibration, at 29 cm⁻¹, is too near zero to tell whether the crystal would distort.", "The remaining notes are on the crystal's structure and ground state.", "In a separate calculation of its elastic constants at 0 K, a strain lowered the structure's energy, so it came out mechanically unstable. These values are for it undistorted.", "Its volume ends 9% smaller and its cell's a ends 10% shorter than in the measured structure from which it began, which is beyond the usual error.", "The crystal's strongest bonds, judged by their lengths, formed chains before its relaxation, and now form a three-dimensional network."]}, "run_times": {"this_property": ["r²SCAN DFPT Raman tensors and χ⁽²⁾ with their ground state (4 atoms, 7×7×7 k-mesh, further k-points of its own for the field's response): 20 s on 16 vCPUs (AMD EPYC)."]}}